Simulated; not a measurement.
{"material": "Mo on BeTe(110)", "family": "semiconductors under one contact", "design": {"semiconductor": "BeTe", "face": "(110)", "contact": "Mo"}, "name": "Mo on BeTe(110)", "semiconductor": "BeTe", "semiconductor_face": "(110)", "contact": "Mo", "contact_structure": "bcc", "contact_space_group": "Im-3m", "spin": "none, so any magnetic order is left out", "terminating_element": null, "segregated_element": null, "method": "Periodic cells of alternating semiconductor and contact, each with two interfaces and its own orientation of the contact, which takes the strain. The learned potential PET-MAD chose each cell's endings and arrangement. Our DFT code then relaxed all but the semiconductor's middle in r²SCAN (PAW, 480 eV). A barrier joins r²SCAN's Fermi level to the bulk's HSE06 band edges through the electrostatic potential in that middle, with spin–orbit coupling in the valence edge. It and the interface energy are means of the cell's two interfaces. The interface energy is against the bulk semiconductor and the strained contact, whose strain energy is the learned potential's, at the chemical potentials given, which are in the middle of any range that is left free, and against the pure element for any added atoms. That with no reservoir has each cell at the potentials that favour it least, of those that the two crystals allow. A relaxation has settled once its forces are under 0.12 eV/Å and the next step promises under 0.03 eV, or once they are under 0.35 eV/Å and two steps have gained under 0.03 eV.", "check_against_measurements": {"summary": "The calculated electron barriers were compared with 84 published values, for cleanly laid metals and a few silicides on 16 semiconductors, and their difference between two semiconductors under one contact was 0.42 eV off (root mean square), or 0.38 eV without two partly finished cases. Diamond, SiC, GaN and ZnO were then set aside, as their barriers had been 0.6 to 1.2 eV off in separate checks of changing the contact, and on the other eleven it was 0.30 eV off, against 0.58 eV for predicting none, with barriers that were 0.16 eV too low on average, and nearly 0.4 eV on ZnS, ZnTe and CdTe. The difference between two contacts on one III–V crystal was worse than predicting none, and so was that between two nitrides or other such compounds on Si or Ge. On Ge, counting a later comparison, six of the seven contacts that were calculated under 0.35 eV measure 0.49 to 0.60. The ordered alloys, InAs, GaSb, AlSb, AlP, BP, BAs, BeTe, CdSe, the polar faces of CdS, compound contacts on any of these but Si and Ge, hole barriers, interface energies and the effect of changing the face are unchecked.", "properties": {"electron barrier": {"bar": "missed, with an error in a change of 0.42 eV, against a bar of 0.40 and 1.50 for predicting no change, once two partly finished cases are counted", "least_change_taken_as_resolved": "0.45 eV"}}, "failed": {"a barrier's change between two contacts on one III–V crystal": "an error in a change of 0.22 eV, against a bar of 0.40 and 0.17 for predicting no change", "a barrier's change between two nitrides or other such compounds on Si or Ge": "an error in a change of 0.36 eV, against a bar of 0.40 and 0.26 for predicting no change"}}, "notes": ["every interface is clean and at 0 K; the search lets the outer 3 to 4 Å of each crystal mix, which for a reactive metal can take up most or all of the contact, as that may be only 11 Å thick", "the search is short and can miss the lowest arrangement, and the barriers have no image lowering or band bending", "the k-mesh is shifted to leave out the zone's centre, so states at a band's very edge aren't sampled; a negative barrier means that the Fermi level lies in the band, and its size is rough", "VASP supplied the band edges' small steps from the k-mesh to the true extrema, and the spin–orbit shift"], "caution": "Some of these results are doubtful; see the notes after them.", "electron_barrier_eV": 1.45, "hole_barrier_eV": 0.96, "hse06_band_gap_eV": 2.41, "interface_energy_J_per_m2": 1.68, "interface_energy_with_no_reservoir_J_per_m2": 1.88, "values_are": "means over the cells", "cells_without_a_result": 0, "barrier_standard_error_eV": 0.09, "barrier_standard_error_is": "from these cells' scatter", "chemical_potentials_against_the_elements_eV": {"Be": -0.47, "Te": -0.47, "Mo": 0.0}, "cells": [{"contact_face": "(100)", "contact_strains_percent": [3.7, -2.2], "area_angstrom2": 90.6, "formula": "Be52Mo72Te55", "electron_barrier_eV": 1.39, "hole_barrier_eV": 1.01, "interface_energy_J_per_m2": 1.51, "rough_electron_barriers_at_the_semiconductors_upper_and_lower_faces_from_the_field_in_its_middle_eV": [1.5, 1.29], "k_mesh": [4, 4, 1], "largest_force_eV_per_angstrom": 0.048, "relaxation_settled": true, "thickest_mixed_layer_angstrom": 0.0, "contact_atoms": 72, "contact_atoms_over_3.6_angstrom_from_the_semiconductors": 36, "structure_from_the_learned_potential": {"lattice_angstrom": [[8.005, 5.66, 0.0], [-8.005, 5.66, 0.0], [0.762, -3.984, 40.677]], "species": ["Mo", "Mo", "Mo", "Mo", "Mo", "Mo", "Mo", "Mo", "Mo", "Mo", "Mo", "Mo", "Mo", "Mo", "Mo", "Mo", "Mo", "Mo", "Mo", "Mo", "Mo", "Mo", "Mo", "Mo", "Mo", "Mo", "Mo", "Be", "Be", "Be", "Be", "Te", "Te", "Te", "Te", "Te", "Te", "Te", "Te", "Te", "Te", "Be", "Be", "Be", "Be", "Be", "Be", "Be", "Be", "Te", "Te", "Te", "Te", "Te", "Te", "Te", "Te", "Be", "Be", "Be", "Be", "Te", "Te", "Te", "Te", "Be", "Be", "Be", "Be", "Te", "Te", "Te", "Te", "Be", "Be", "Be", "Be", "Te", "Te", "Te", "Te", "Be", "Be", "Be", "Be", "Te", "Te", "Te", "Te", "Be", "Be", "Be", "Be", "Te", "Te", "Te", "Te", "Be", "Be", "Be", "Be", "Te", "Te", "Te", "Te", "Be", "Be", "Be", "Be", "Te", "Te", "Te", "Be", "Be", "Te", "Be", "Be", "Be", "Be", "Be", "Be", "Te", "Te", "Te", "Te", "Te", "Te", "Te", "Te", "Te", "Be", "Be", "Be", "Be", "Mo", "Mo", "Mo", "Mo", "Mo", "Mo", "Mo", "Mo", "Mo", "Mo", "Mo", "Mo", "Mo", "Mo", "Mo", "Mo", "Mo", "Mo", "Mo", "Mo", "Mo", "Mo", "Mo", "Mo", "Mo", "Mo", "Mo", "Mo", "Mo", "Mo", "Mo", "Mo", "Mo", "Mo", "Mo", "Mo", "Mo", "Mo", "Mo", "Mo", "Mo", "Mo", "Mo", "Mo", "Mo"], "cartesian_positions_angstrom": [[3.948, 4.149, -18.785], [2.178, 1.628, -18.762], [5.718, 6.675, -18.756], [-0.498, 3.523, -18.756], [0.39, 10.437, -18.756], [1.28, 6.045, -18.725], [-1.39, 7.916, -18.723], [3.059, 8.561, -18.69], [-3.167, 5.401, -18.698], [6.163, 4.454, -17.229], [1.73, 3.849, -17.23], [-0.057, 1.322, -17.217], [3.504, 6.389, -17.163], [-3.615, 7.576, -17.162], [-5.413, 5.094, -17.135], [-2.702, 3.208, -17.13], [-0.964, 5.739, -17.12], [0.852, 8.224, -17.114], [3.946, 4.156, -15.728], [0.349, 10.487, -15.666], [-0.461, 3.481, -15.665], [2.141, 1.652, -15.652], [5.751, 6.651, -15.642], [1.285, 6.109, -15.575], [-1.396, 7.853, -15.58], [3.079, 8.501, -15.481], [-3.192, 5.458, -15.487], [6.142, 4.417, -14.789], [1.749, 3.886, -14.789], [-5.475, 5.13, -14.637], [-2.647, 3.176, -14.624], [0.741, 8.453, -13.87], [-0.86, 5.514, -13.863], [-3.722, 7.782, -13.853], [3.599, 6.179, -13.836], [-0.056, 1.323, -13.808], [-4.064, 4.159, -12.987], [5.998, 7.154, -10.156], [-5.996, 7.162, -10.157], [-1.991, 7.167, -10.15], [1.997, 7.156, -10.132], [0.003, 0.394, -9.532], [-3.997, 6.042, -9.54], [4.001, 6.042, -9.522], [-0.005, 6.038, -9.52], [-2.005, 2.8, -8.059], [2.003, 2.8, -8.06], [-1.998, 8.467, -8.053], [1.999, 8.472, -8.047], [0.0, 9.894, -8.007], [-4.001, 4.23, -8.004], [-0.0, 4.22, -8.0], [4.004, 4.224, -8.002], [2.001, 7.075, -6.004], [-2.001, 7.075, -6.004], [-2.001, 1.415, -6.004], [2.001, 1.415, -6.004], [-4.002, 5.66, -6.004], [-8.005, 5.66, -6.004], [0.0, 5.66, -6.004], [4.002, 5.66, -6.004], [-4.002, 4.245, -4.002], [0.0, 9.905, -4.002], [0.0, 4.245, -4.002], [4.002, 4.245, -4.002], [-2.001, 8.49, -4.002], [2.001, 2.83, -4.002], [2.001, 8.49, -4.002], [-2.001, 2.83, -4.002], [-2.001, 7.075, -2.001], [2.001, 1.415, -2.001], [2.001, 7.075, -2.001], [-2.001, 1.415, -2.001], [0.0, 0.0, -2.001], [4.002, 5.66, -2.001], [-4.002, 5.66, -2.001], [0.0, 5.66, -2.001], [0.0, 9.905, 0.0], [4.002, 4.245, 0.0], [-4.002, 4.245, 0.0], [0.0, 4.245, 0.0], [2.001, 2.83, 0.0], [-2.001, 2.83, 0.0], [-2.001, 8.49, 0.0], [2.001, 8.49, 0.0], [2.001, 1.415, 2.001], [-2.001, 1.415, 2.001], [-2.001, 7.075, 2.001], [2.001, 7.075, 2.001], [4.002, 5.66, 2.001], [0.0, 5.66, 2.001], [-8.005, 5.66, 2.001], [-4.002, 5.66, 2.001], [4.002, 4.245, 4.002], [0.0, 4.245, 4.002], [0.0, 9.905, 4.002], [-4.002, 4.245, 4.002], [-2.001, 2.83, 4.002], [2.001, 8.49, 4.002], [2.001, 2.83, 4.002], [-2.001, 8.49, 4.002], [-2.001, 1.415, 6.004], [2.001, 7.075, 6.004], [2.001, 1.415, 6.004], [-2.001, 7.075, 6.004], [0.0, 5.66, 6.004], [-4.002, 5.66, 6.004], [4.002, 5.66, 6.004], [0.0, 0.0, 6.004], [4.02, 4.195, 7.94], [-0.06, 4.144, 7.952], [0.059, 9.962, 8.026], [-1.929, 8.568, 7.905], [2.005, 2.838, 8.007], [-4.01, 4.28, 8.114], [-2.078, 2.785, 8.062], [1.997, 8.469, 8.048], [-0.113, 5.682, 9.738], [3.958, 5.588, 9.862], [-3.883, 6.036, 9.848], [-7.983, 5.842, 9.909], [1.925, 6.864, 9.935], [-1.84, 7.326, 9.941], [5.894, 7.028, 10.132], [-5.973, 7.254, 10.14], [-0.402, 4.042, 12.223], [3.842, 4.569, 12.255], [0.107, 10.842, 12.35], [2.934, 8.743, 12.446], [-3.386, 5.914, 12.458], [-1.454, 8.254, 13.097], [2.049, 2.084, 12.933], [5.632, 7.086, 12.967], [1.118, 6.524, 13.085], [-2.778, 3.647, 14.047], [1.649, 4.278, 14.093], [-0.169, 1.756, 14.089], [-5.577, 5.49, 14.078], [-1.057, 6.082, 14.099], [6.014, 4.854, 14.107], [0.692, 8.686, 14.115], [-3.742, 8.059, 14.115], [3.426, 6.69, 14.147], [2.034, 2.053, 15.599], [5.628, 7.077, 15.607], [1.176, 6.446, 15.64], [-1.537, 8.34, 15.649], [2.942, 8.976, 15.599], [-0.614, 3.942, 15.635], [-3.283, 5.809, 15.623], [0.253, 10.856, 15.647], [3.833, 4.554, 15.699], [-2.844, 3.616, 17.202], [-5.515, 5.507, 17.203], [-1.069, 6.14, 17.219], [0.711, 8.646, 17.221], [1.6, 4.25, 17.231], [6.051, 4.883, 17.233], [-3.743, 8.022, 17.23], [-0.176, 1.738, 17.229], [3.388, 6.77, 17.236], [2.941, 8.963, 18.761], [-3.298, 5.824, 18.76], [-1.509, 8.334, 18.779], [5.604, 7.087, 18.78], [-0.618, 3.932, 18.779], [1.155, 6.455, 18.777], [0.264, 10.859, 18.775], [2.043, 2.048, 18.771], [3.822, 4.566, 18.811], [3.384, 6.762, 20.392], [-2.848, 3.623, 20.376], [-1.069, 6.133, 20.36], [6.039, 4.889, 20.392], [-0.175, 1.733, 20.397], [1.594, 4.255, 20.399], [0.711, 8.656, 20.361], [-5.517, 5.513, 20.354], [-3.738, 8.026, 20.383]]}, "structure_relaxed_in_r2scan": {"lattice_angstrom": [[8.005, 5.66, 0.0], [-8.005, 5.66, 0.0], [0.773, -4.018, 40.642]], "species": ["Mo", "Mo", "Mo", "Mo", "Mo", "Mo", "Mo", "Mo", "Mo", "Mo", "Mo", "Mo", "Mo", "Mo", "Mo", "Mo", "Mo", "Mo", "Mo", "Mo", "Mo", "Mo", "Mo", "Mo", "Mo", "Mo", "Mo", "Be", "Be", "Be", "Be", "Te", "Te", "Te", "Te", "Te", "Te", "Te", "Te", "Te", "Te", "Be", "Be", "Be", "Be", "Be", "Be", "Be", "Be", "Te", "Te", "Te", "Te", "Te", "Te", "Te", "Te", "Be", "Be", "Be", "Be", "Te", "Te", "Te", "Te", "Be", "Be", "Be", "Be", "Te", "Te", "Te", "Te", "Be", "Be", "Be", "Be", "Te", "Te", "Te", "Te", "Be", "Be", "Be", "Be", "Te", "Te", "Te", "Te", "Be", "Be", "Be", "Be", "Te", "Te", "Te", "Te", "Be", "Be", "Be", "Be", "Te", "Te", "Te", "Te", "Be", "Be", "Be", "Be", "Te", "Te", "Te", "Be", "Be", "Te", "Be", "Be", "Be", "Be", "Be", "Be", "Te", "Te", "Te", "Te", "Te", "Te", "Te", "Te", "Te", "Be", "Be", "Be", "Be", "Mo", "Mo", "Mo", "Mo", "Mo", "Mo", "Mo", "Mo", "Mo", "Mo", "Mo", "Mo", "Mo", "Mo", "Mo", "Mo", "Mo", "Mo", "Mo", "Mo", "Mo", "Mo", "Mo", "Mo", "Mo", "Mo", "Mo", "Mo", "Mo", "Mo", "Mo", "Mo", "Mo", "Mo", "Mo", "Mo", "Mo", "Mo", "Mo", "Mo", "Mo", "Mo", "Mo", "Mo", "Mo"], "cartesian_positions_angstrom": [[3.942, 4.149, -18.81], [2.163, 1.626, -18.795], [5.717, 6.675, -18.787], [-0.507, 3.524, -18.785], [0.387, 10.434, -18.784], [1.276, 6.046, -18.764], [-1.402, 7.916, -18.761], [3.053, 8.556, -18.733], [-3.176, 5.404, -18.746], [6.153, 4.46, -17.237], [1.726, 3.837, -17.241], [-0.063, 1.318, -17.201], [3.495, 6.38, -17.152], [-3.617, 7.578, -17.166], [-5.411, 5.096, -17.167], [-2.716, 3.203, -17.165], [-0.959, 5.727, -17.138], [0.837, 8.229, -17.134], [3.941, 4.149, -15.788], [0.337, 10.469, -15.742], [-0.462, 3.489, -15.741], [2.141, 1.653, -15.717], [5.74, 6.646, -15.713], [1.278, 6.122, -15.65], [-1.404, 7.833, -15.65], [3.073, 8.526, -15.527], [-3.198, 5.431, -15.538], [6.137, 4.402, -14.718], [1.743, 3.894, -14.718], [-5.516, 5.16, -14.605], [-2.612, 3.143, -14.599], [0.694, 8.485, -13.894], [-0.822, 5.472, -13.893], [-3.724, 7.793, -13.902], [3.597, 6.158, -13.894], [-0.053, 1.316, -13.88], [-4.064, 4.161, -13.019], [6.005, 7.151, -10.14], [-6.002, 7.164, -10.147], [-1.992, 7.166, -10.131], [2.004, 7.148, -10.12], [0.006, 0.373, -9.532], [-3.998, 6.018, -9.571], [4.008, 6.026, -9.521], [0.0, 6.03, -9.522], [-2.005, 2.802, -8.052], [2.002, 2.799, -8.052], [-1.998, 8.464, -8.045], [2.003, 8.466, -8.045], [0.003, 9.884, -7.995], [-4.002, 4.227, -8.005], [-0.001, 4.216, -7.995], [4.004, 4.216, -7.991], [2.001, 7.075, -6.004], [-2.001, 7.075, -6.004], [-2.001, 1.415, -6.004], [2.001, 1.415, -6.004], [-4.002, 5.66, -6.004], [-8.005, 5.66, -6.004], [0.0, 5.66, -6.004], [4.002, 5.66, -6.004], [-4.002, 4.245, -4.002], [0.0, 9.905, -4.002], [0.0, 4.245, -4.002], [4.002, 4.245, -4.002], [-2.001, 8.49, -4.002], [2.001, 2.83, -4.002], [2.001, 8.49, -4.002], [-2.001, 2.83, -4.002], [-2.001, 7.075, -2.001], [2.001, 1.415, -2.001], [2.001, 7.075, -2.001], [-2.001, 1.415, -2.001], [0.0, 0.0, -2.001], [4.002, 5.66, -2.001], [-4.002, 5.66, -2.001], [0.0, 5.66, -2.001], [0.0, 9.905, 0.0], [4.002, 4.245, 0.0], [-4.002, 4.245, 0.0], [0.0, 4.245, 0.0], [2.001, 2.83, 0.0], [-2.001, 2.83, 0.0], [-2.001, 8.49, 0.0], [2.001, 8.49, 0.0], [2.001, 1.415, 2.001], [-2.001, 1.415, 2.001], [-2.001, 7.075, 2.001], [2.001, 7.075, 2.001], [4.002, 5.66, 2.001], [0.0, 5.66, 2.001], [-8.005, 5.66, 2.001], [-4.002, 5.66, 2.001], [4.002, 4.245, 4.002], [0.0, 4.245, 4.002], [0.0, 9.905, 4.002], [-4.002, 4.245, 4.002], [-2.001, 2.83, 4.002], [2.001, 8.49, 4.002], [2.001, 2.83, 4.002], [-2.001, 8.49, 4.002], [-2.001, 1.415, 6.004], [2.001, 7.075, 6.004], [2.001, 1.415, 6.004], [-2.001, 7.075, 6.004], [0.0, 5.66, 6.004], [-4.002, 5.66, 6.004], [4.002, 5.66, 6.004], [0.0, 0.0, 6.004], [4.012, 4.207, 7.94], [-0.06, 4.137, 7.943], [0.06, 9.969, 8.019], [-1.935, 8.588, 7.89], [2.012, 2.834, 8.008], [-4.0, 4.288, 8.118], [-2.081, 2.779, 8.065], [2.006, 8.483, 8.04], [-0.114, 5.808, 9.587], [3.958, 5.579, 9.895], [-3.869, 6.031, 9.887], [-7.97, 5.833, 9.932], [1.93, 6.876, 9.91], [-1.856, 7.372, 9.921], [5.901, 7.014, 10.118], [-5.972, 7.249, 10.115], [-0.45, 3.915, 12.311], [3.846, 4.55, 12.314], [0.127, 10.793, 12.377], [2.962, 8.715, 12.429], [-3.403, 5.884, 12.461], [-1.4, 8.19, 12.975], [2.038, 2.009, 12.881], [5.621, 7.068, 12.896], [1.078, 6.525, 13.028], [-2.826, 3.641, 14.09], [1.633, 4.249, 14.12], [-0.173, 1.704, 14.15], [-5.558, 5.435, 14.116], [-1.069, 6.05, 14.121], [6.024, 4.822, 14.129], [0.701, 8.667, 14.137], [-3.737, 8.022, 14.144], [3.401, 6.682, 14.176], [2.039, 2.024, 15.597], [5.616, 7.038, 15.602], [1.174, 6.401, 15.634], [-1.529, 8.311, 15.623], [2.932, 8.94, 15.598], [-0.617, 3.902, 15.604], [-3.286, 5.786, 15.608], [0.244, 10.828, 15.627], [3.83, 4.519, 15.651], [-2.843, 3.582, 17.197], [-5.513, 5.477, 17.2], [-1.062, 6.102, 17.21], [0.708, 8.622, 17.208], [1.601, 4.21, 17.225], [6.046, 4.846, 17.228], [-3.744, 7.994, 17.223], [-0.18, 1.706, 17.224], [3.388, 6.736, 17.229], [2.939, 8.938, 18.712], [-3.292, 5.788, 18.709], [-1.509, 8.3, 18.733], [5.603, 7.053, 18.737], [-0.621, 3.904, 18.727], [1.158, 6.422, 18.734], [0.263, 10.822, 18.723], [2.046, 2.012, 18.732], [3.821, 4.534, 18.749], [3.382, 6.727, 20.358], [-2.846, 3.582, 20.354], [-1.068, 6.097, 20.335], [6.044, 4.852, 20.356], [-0.179, 1.706, 20.375], [1.6, 4.218, 20.374], [0.712, 8.621, 20.344], [-5.514, 5.481, 20.33], [-3.734, 8.001, 20.368]]}}, {"contact_face": "(100)", "contact_strains_percent": [3.7, -2.2], "area_angstrom2": 90.6, "formula": "Be47Mo69Te54", "electron_barrier_eV": 1.35, "hole_barrier_eV": 1.06, "interface_energy_J_per_m2": 1.67, "rough_electron_barriers_at_the_semiconductors_upper_and_lower_faces_from_the_field_in_its_middle_eV": [1.53, 1.17], "k_mesh": [4, 2, 1], "largest_force_eV_per_angstrom": 0.09, "relaxation_settled": true, "thickest_mixed_layer_angstrom": 0.0, "contact_atoms": 69, "contact_atoms_over_3.6_angstrom_from_the_semiconductors": 38, "structure_from_the_learned_potential": {"lattice_angstrom": [[4.002, 5.66, 0.0], [-12.007, 5.66, 0.0], [0.606, 2.465, 39.183]], "species": ["Mo", "Mo", "Mo", "Mo", "Mo", "Mo", "Mo", "Mo", "Mo", "Mo", "Mo", "Mo", "Mo", "Mo", "Mo", "Mo", "Mo", "Mo", "Mo", "Mo", "Mo", "Mo", "Mo", "Mo", "Te", "Te", "Te", "Te", "Te", "Te", "Te", "Te", "Be", "Be", "Be", "Be", "Be", "Be", "Be", "Be", "Te", "Te", "Te", "Te", "Te", "Te", "Te", "Te", "Be", "Be", "Be", "Be", "Te", "Te", "Te", "Te", "Be", "Be", "Be", "Be", "Te", "Te", "Te", "Te", "Be", "Be", "Be", "Be", "Te", "Te", "Te", "Te", "Be", "Be", "Be", "Be", "Te", "Te", "Te", "Te", "Be", "Be", "Be", "Be", "Te", "Te", "Te", "Te", "Be", "Be", "Be", "Be", "Te", "Te", "Te", "Te", "Be", "Be", "Be", "Be", "Te", "Te", "Te", "Te", "Be", "Be", "Be", "Be", "Be", "Be", "Be", "Be", "Te", "Te", "Te", "Te", "Te", "Te", "Te", "Te", "Te", "Te", "Be", "Be", "Be", "Mo", "Mo", "Mo", "Mo", "Mo", "Mo", "Mo", "Mo", "Mo", "Mo", "Mo", "Mo", "Mo", "Mo", "Mo", "Mo", "Mo", "Mo", "Mo", "Mo", "Mo", "Mo", "Mo", "Mo", "Mo", "Mo", "Mo", "Mo", "Mo", "Mo", "Mo", "Mo", "Mo", "Mo", "Mo", "Mo", "Mo", "Mo", "Mo", "Mo", "Mo", "Mo", "Mo", "Mo", "Mo"], "cartesian_positions_angstrom": [[-7.349, 10.092, -15.888], [1.517, 5.073, -15.908], [-4.262, 9.5, -15.884], [-1.642, 5.708, -15.899], [1.092, 1.916, -15.88], [-4.764, 6.338, -15.864], [-5.203, 3.169, -15.898], [-2.04, 2.565, -15.864], [-7.821, 6.966, -15.844], [-2.991, 7.556, -14.441], [-0.646, 0.721, -14.334], [-3.428, 4.424, -14.324], [-6.501, 5.069, -14.294], [0.181, 6.943, -14.299], [-0.268, 3.827, -14.257], [-9.194, 8.835, -14.247], [-6.125, 8.166, -14.328], [-9.565, 5.63, -14.191], [1.561, 5.285, -12.856], [-1.555, 5.745, -12.858], [1.167, 1.953, -12.814], [-5.463, 2.897, -12.804], [-7.752, 7.017, -12.782], [-2.167, 2.579, -12.698], [-7.616, 10.196, -12.342], [-7.998, 4.145, -12.145], [-3.781, 4.558, -11.626], [-0.162, 3.829, -11.332], [-6.053, 7.146, -10.155], [-2.056, 1.248, -10.125], [-1.911, 7.267, -10.104], [-9.929, 7.027, -10.085], [-7.931, 5.607, -10.013], [-7.948, 11.296, -9.988], [-3.983, 5.988, -9.752], [-0.093, 5.712, -9.747], [-6.038, 8.46, -8.045], [-9.982, 8.453, -8.03], [-2.03, 2.788, -8.01], [-1.968, 8.563, -7.961], [-8.01, 9.887, -8.023], [-8.012, 4.216, -8.018], [-3.97, 4.291, -7.983], [-0.016, 4.169, -7.898], [-6.004, 7.075, -6.004], [-2.001, 7.075, -6.004], [-10.006, 7.075, -6.004], [-2.001, 1.415, -6.004], [-8.005, 5.66, -6.004], [-4.002, 5.66, -6.004], [0.0, 0.0, -6.004], [0.0, 5.66, -6.004], [-8.005, 4.245, -4.002], [-4.002, 4.245, -4.002], [-8.005, 9.905, -4.002], [0.0, 4.245, -4.002], [-6.004, 8.49, -4.002], [-6.004, 2.83, -4.002], [2.001, 2.83, -4.002], [-2.001, 2.83, -4.002], [-6.004, 7.075, -2.001], [-2.001, 7.075, -2.001], [-10.006, 7.075, -2.001], [-2.001, 1.415, -2.001], [-8.005, 5.66, -2.001], [-4.002, 5.66, -2.001], [0.0, 0.0, -2.001], [0.0, 5.66, -2.001], [-8.005, 4.245, 0.0], [-4.002, 4.245, 0.0], [-8.005, 9.905, 0.0], [0.0, 4.245, 0.0], [-6.004, 8.49, 0.0], [-6.004, 2.83, 0.0], [2.001, 2.83, 0.0], [-2.001, 2.83, 0.0], [-6.004, 7.075, 2.001], [-2.001, 7.075, 2.001], [-10.006, 7.075, 2.001], [-2.001, 1.415, 2.001], [-8.005, 5.66, 2.001], [-4.002, 5.66, 2.001], [0.0, 0.0, 2.001], [0.0, 5.66, 2.001], [-8.005, 4.245, 4.002], [-4.002, 4.245, 4.002], [-8.005, 9.905, 4.002], [0.0, 4.245, 4.002], [-6.004, 8.49, 4.002], [-6.004, 2.83, 4.002], [2.001, 2.83, 4.002], [-2.001, 2.83, 4.002], [-6.004, 7.075, 6.004], [-2.001, 7.075, 6.004], [-10.006, 7.075, 6.004], [-2.001, 1.415, 6.004], [-8.005, 5.66, 6.004], [-4.002, 5.66, 6.004], [0.0, 0.0, 6.004], [0.0, 5.66, 6.004], [-8.001, 4.223, 7.997], [-8.013, 9.892, 8.0], [-4.009, 4.221, 8.004], [-0.01, 4.236, 8.013], [-10.015, 8.479, 8.032], [-6.009, 8.474, 8.045], [-2.006, 8.455, 8.057], [-2.007, 2.797, 8.077], [-7.996, 6.043, 9.504], [-4.012, 6.023, 9.542], [-0.023, 0.367, 9.546], [-0.008, 6.045, 9.551], [-10.006, 7.152, 10.098], [-6.006, 7.176, 10.134], [-2.019, 7.16, 10.155], [-2.009, 1.504, 10.195], [-8.638, 9.764, 13.061], [-4.663, 4.248, 13.065], [-1.287, 5.029, 13.654], [-7.49, 6.389, 13.76], [-10.892, 6.983, 13.801], [-4.174, 8.599, 13.792], [1.527, 4.521, 14.411], [-0.833, 8.013, 14.405], [-2.046, 1.778, 14.53], [-6.261, 4.37, 15.334], [-8.977, 8.227, 15.38], [-3.154, 3.78, 15.404], [-9.372, 5.056, 15.418], [3.415, 5.636, 15.452], [-2.745, 6.837, 15.461], [-0.188, 3.108, 15.486], [0.304, 6.239, 15.6], [-5.872, 7.534, 15.623], [-10.77, 6.895, 16.942], [-7.204, 9.413, 16.959], [-4.544, 5.648, 16.955], [-4.075, 8.802, 16.964], [-7.694, 6.249, 16.957], [-1.007, 8.14, 16.963], [1.653, 4.375, 17.003], [-1.458, 5.004, 17.059], [-1.879, 1.874, 17.063], [-6.345, 4.378, 18.526], [-9.447, 5.023, 18.535], [-8.994, 8.162, 18.556], [3.458, 5.64, 18.59], [-0.094, 3.128, 18.591], [-2.781, 6.901, 18.564], [-3.228, 3.754, 18.595], [-5.882, 7.538, 18.621], [0.335, 6.272, 18.648], [-4.117, 8.786, 20.125], [-4.57, 5.64, 20.123], [-1.004, 8.156, 20.132], [-7.218, 9.421, 20.144], [-7.675, 6.27, 20.121], [1.685, 4.393, 20.154], [-10.769, 6.912, 20.132], [-1.447, 5.01, 20.17], [-1.881, 1.868, 20.157], [-9.454, 5.012, 21.71], [-5.902, 7.527, 21.762], [-6.343, 4.387, 21.681], [3.465, 5.646, 21.771], [-9.006, 8.161, 21.763], [0.345, 6.276, 21.771], [-0.106, 3.131, 21.73], [-2.786, 6.901, 21.719], [-3.231, 3.762, 21.753]]}, "structure_relaxed_in_r2scan": {"lattice_angstrom": [[4.002, 5.66, 0.0], [-12.007, 5.66, 0.0], [0.616, 2.438, 39.192]], "species": ["Mo", "Mo", "Mo", "Mo", "Mo", "Mo", "Mo", "Mo", "Mo", "Mo", "Mo", "Mo", "Mo", "Mo", "Mo", "Mo", "Mo", "Mo", "Mo", "Mo", "Mo", "Mo", "Mo", "Mo", "Te", "Te", "Te", "Te", "Te", "Te", "Te", "Te", "Be", "Be", "Be", "Be", "Be", "Be", "Be", "Be", "Te", "Te", "Te", "Te", "Te", "Te", "Te", "Te", "Be", "Be", "Be", "Be", "Te", "Te", "Te", "Te", "Be", "Be", "Be", "Be", "Te", "Te", "Te", "Te", "Be", "Be", "Be", "Be", "Te", "Te", "Te", "Te", "Be", "Be", "Be", "Be", "Te", "Te", "Te", "Te", "Be", "Be", "Be", "Be", "Te", "Te", "Te", "Te", "Be", "Be", "Be", "Be", "Te", "Te", "Te", "Te", "Be", "Be", "Be", "Be", "Te", "Te", "Te", "Te", "Be", "Be", "Be", "Be", "Be", "Be", "Be", "Be", "Te", "Te", "Te", "Te", "Te", "Te", "Te", "Te", "Te", "Te", "Be", "Be", "Be", "Mo", "Mo", "Mo", "Mo", "Mo", "Mo", "Mo", "Mo", "Mo", "Mo", "Mo", "Mo", "Mo", "Mo", "Mo", "Mo", "Mo", "Mo", "Mo", "Mo", "Mo", "Mo", "Mo", "Mo", "Mo", "Mo", "Mo", "Mo", "Mo", "Mo", "Mo", "Mo", "Mo", "Mo", "Mo", "Mo", "Mo", "Mo", "Mo", "Mo", "Mo", "Mo", "Mo", "Mo", "Mo"], "cartesian_positions_angstrom": [[-7.343, 10.112, -15.897], [1.516, 5.105, -15.966], [-4.253, 9.537, -15.9], [-1.646, 5.762, -15.924], [1.083, 1.938, -15.932], [-4.756, 6.378, -15.921], [-5.18, 3.206, -15.936], [-2.05, 2.598, -15.887], [-7.818, 6.996, -15.894], [-3.06, 7.559, -14.43], [-0.641, 0.748, -14.364], [-3.428, 4.439, -14.36], [-6.478, 5.122, -14.348], [0.184, 6.978, -14.336], [-0.243, 3.856, -14.292], [-9.157, 8.853, -14.282], [-6.016, 8.341, -14.3], [-9.581, 5.692, -14.213], [1.542, 5.25, -12.946], [-1.52, 5.658, -12.942], [1.143, 1.986, -12.869], [-5.373, 2.979, -12.92], [-7.725, 7.092, -12.863], [-2.154, 2.632, -12.747], [-7.642, 10.21, -12.352], [-8.0, 4.072, -12.258], [-3.754, 4.596, -11.618], [-0.129, 3.851, -11.326], [-6.096, 7.088, -10.147], [-2.062, 1.281, -10.111], [-1.899, 7.28, -10.1], [-9.95, 6.991, -10.098], [-7.967, 5.536, -10.032], [-7.983, 11.291, -10.001], [-3.965, 5.994, -9.749], [-0.089, 5.714, -9.729], [-6.054, 8.439, -8.063], [-9.99, 8.441, -8.05], [-2.028, 2.795, -8.023], [-1.958, 8.554, -7.985], [-8.02, 9.882, -8.025], [-8.025, 4.191, -8.021], [-3.968, 4.305, -7.967], [-0.012, 4.183, -7.88], [-6.004, 7.075, -6.004], [-2.001, 7.075, -6.004], [-10.006, 7.075, -6.004], [-2.001, 1.415, -6.004], [-8.005, 5.66, -6.004], [-4.002, 5.66, -6.004], [0.0, 0.0, -6.004], [0.0, 5.66, -6.004], [-8.005, 4.245, -4.002], [-4.002, 4.245, -4.002], [-8.005, 9.905, -4.002], [0.0, 4.245, -4.002], [-6.004, 8.49, -4.002], [-6.004, 2.83, -4.002], [2.001, 2.83, -4.002], [-2.001, 2.83, -4.002], [-6.004, 7.075, -2.001], [-2.001, 7.075, -2.001], [-10.006, 7.075, -2.001], [-2.001, 1.415, -2.001], [-8.005, 5.66, -2.001], [-4.002, 5.66, -2.001], [0.0, 0.0, -2.001], [0.0, 5.66, -2.001], [-8.005, 4.245, 0.0], [-4.002, 4.245, 0.0], [-8.005, 9.905, 0.0], [0.0, 4.245, 0.0], [-6.004, 8.49, 0.0], [-6.004, 2.83, 0.0], [2.001, 2.83, 0.0], [-2.001, 2.83, 0.0], [-6.004, 7.075, 2.001], [-2.001, 7.075, 2.001], [-10.006, 7.075, 2.001], [-2.001, 1.415, 2.001], [-8.005, 5.66, 2.001], [-4.002, 5.66, 2.001], [0.0, 0.0, 2.001], [0.0, 5.66, 2.001], [-8.005, 4.245, 4.002], [-4.002, 4.245, 4.002], [-8.005, 9.905, 4.002], [0.0, 4.245, 4.002], [-6.004, 8.49, 4.002], [-6.004, 2.83, 4.002], [2.001, 2.83, 4.002], [-2.001, 2.83, 4.002], [-6.004, 7.075, 6.004], [-2.001, 7.075, 6.004], [-10.006, 7.075, 6.004], [-2.001, 1.415, 6.004], [-8.005, 5.66, 6.004], [-4.002, 5.66, 6.004], [0.0, 0.0, 6.004], [0.0, 5.66, 6.004], [-8.001, 4.216, 7.983], [-8.009, 9.885, 7.988], [-4.005, 4.213, 7.994], [-0.001, 4.225, 7.999], [-10.007, 8.471, 8.032], [-6.005, 8.472, 8.039], [-2.004, 8.455, 8.051], [-2.002, 2.8, 8.069], [-7.995, 6.027, 9.514], [-4.009, 6.005, 9.551], [-0.013, 0.348, 9.559], [-0.004, 6.027, 9.555], [-10.001, 7.147, 10.085], [-6.002, 7.17, 10.106], [-2.015, 7.152, 10.126], [-2.004, 1.499, 10.167], [-8.66, 9.767, 13.085], [-4.691, 4.194, 13.081], [-1.333, 5.099, 13.724], [-7.465, 6.419, 13.747], [-10.96, 7.022, 13.817], [-4.175, 8.537, 13.782], [1.504, 4.589, 14.373], [-0.822, 7.96, 14.377], [-2.035, 1.748, 14.513], [-6.307, 4.403, 15.403], [-8.988, 8.19, 15.448], [-3.18, 3.781, 15.439], [-9.339, 5.091, 15.458], [3.438, 5.608, 15.508], [-2.728, 6.893, 15.57], [-0.161, 3.137, 15.548], [0.314, 6.252, 15.683], [-5.887, 7.536, 15.649], [-10.762, 6.897, 16.948], [-7.202, 9.424, 16.994], [-4.555, 5.673, 16.99], [-4.076, 8.826, 16.945], [-7.689, 6.276, 16.984], [-0.993, 8.181, 17.006], [1.666, 4.371, 17.024], [-1.464, 5.022, 17.05], [-1.87, 1.866, 17.069], [-6.328, 4.393, 18.58], [-9.436, 5.037, 18.58], [-9.001, 8.171, 18.606], [3.466, 5.65, 18.622], [-0.095, 3.132, 18.608], [-2.779, 6.927, 18.599], [-3.213, 3.776, 18.611], [-5.883, 7.557, 18.635], [0.337, 6.281, 18.662], [-4.112, 8.804, 20.108], [-4.557, 5.654, 20.12], [-1.003, 8.17, 20.144], [-7.216, 9.445, 20.133], [-7.668, 6.292, 20.128], [1.68, 4.392, 20.145], [-10.77, 6.916, 20.134], [-1.443, 5.024, 20.158], [-1.881, 1.879, 20.136], [-9.427, 5.019, 21.719], [-5.885, 7.551, 21.753], [-6.327, 4.397, 21.703], [3.465, 5.652, 21.77], [-8.999, 8.183, 21.765], [0.348, 6.271, 21.781], [-0.096, 3.137, 21.733], [-2.784, 6.916, 21.726], [-3.216, 3.756, 21.739]]}}, {"contact_face": "(110)", "contact_strains_percent": [3.1, -3.8], "area_angstrom2": 90.6, "formula": "Be49Mo77Te55", "electron_barrier_eV": 1.34, "hole_barrier_eV": 1.06, "interface_energy_J_per_m2": 1.76, "rough_electron_barriers_at_the_semiconductors_upper_and_lower_faces_from_the_field_in_its_middle_eV": [1.43, 1.26], "k_mesh": [4, 2, 1], "largest_force_eV_per_angstrom": 0.119, "relaxation_settled": true, "thickest_mixed_layer_angstrom": 0.6, "contact_atoms": 77, "contact_atoms_over_3.6_angstrom_from_the_semiconductors": 48, "structure_from_the_learned_potential": {"lattice_angstrom": [[4.002, 5.66, 0.0], [-12.007, 5.66, 0.0], [4.905, -0.616, 41.866]], "species": ["Mo", "Mo", "Mo", "Mo", "Mo", "Mo", "Mo", "Mo", "Mo", "Mo", "Mo", "Mo", "Mo", "Mo", "Mo", "Mo", "Mo", "Mo", "Mo", "Mo", "Mo", "Mo", "Mo", "Mo", "Mo", "Mo", "Be", "Be", "Te", "Te", "Te", "Te", "Te", "Te", "Te", "Te", "Te", "Te", "Be", "Be", "Be", "Be", "Be", "Be", "Be", "Be", "Te", "Te", "Te", "Te", "Te", "Te", "Te", "Te", "Be", "Be", "Be", "Be", "Te", "Te", "Te", "Te", "Be", "Be", "Be", "Be", "Te", "Te", "Te", "Te", "Be", "Be", "Be", "Be", "Te", "Te", "Te", "Te", "Be", "Be", "Be", "Be", "Te", "Te", "Te", "Te", "Be", "Be", "Be", "Be", "Te", "Te", "Te", "Te", "Be", "Be", "Be", "Be", "Te", "Te", "Te", "Te", "Be", "Be", "Be", "Be", "Te", "Te", "Te", "Te", "Be", "Be", "Be", "Be", "Be", "Be", "Be", "Be", "Te", "Te", "Te", "Te", "Te", "Te", "Te", "Te", "Be", "Be", "Te", "Mo", "Mo", "Mo", "Mo", "Mo", "Mo", "Mo", "Mo", "Mo", "Mo", "Mo", "Mo", "Be", "Mo", "Mo", "Mo", "Mo", "Mo", "Mo", "Mo", "Mo", "Mo", "Mo", "Mo", "Mo", "Mo", "Mo", "Mo", "Mo", "Mo", "Mo", "Mo", "Mo", "Mo", "Mo", "Mo", "Mo", "Mo", "Mo", "Mo", "Mo", "Mo", "Mo", "Mo", "Mo", "Mo", "Mo", "Mo", "Mo", "Mo", "Mo", "Mo"], "cartesian_positions_angstrom": [[2.058, 4.258, -18.43], [-8.452, 5.17, -18.41], [-5.028, 8.193, -18.391], [-5.615, 5.582, -18.367], [-1.364, 1.245, -18.385], [-0.14, 6.418, -18.353], [-10.58, 7.319, -18.375], [-2.306, 8.616, -18.35], [-7.826, 7.77, -18.368], [-0.769, 3.84, -18.354], [-7.221, 10.365, -18.32], [-3.488, 3.408, -18.28], [-2.888, 6.014, -18.238], [1.052, 5.31, -16.294], [-6.713, 6.718, -16.301], [0.373, 2.791, -16.283], [-7.386, 4.087, -16.281], [-6.072, 9.281, -16.214], [3.718, 5.761, -16.202], [-4.615, 4.425, -16.133], [-1.164, 7.536, -16.098], [-9.505, 6.211, -16.125], [-2.45, 2.219, -16.097], [-8.893, 8.818, -16.038], [-3.944, 7.099, -15.994], [-1.742, 4.89, -15.815], [-5.989, 5.497, -14.431], [-10.809, 7.34, -14.412], [0.125, 6.338, -14.015], [-2.529, 8.719, -13.951], [-7.958, 7.138, -13.89], [-6.966, 10.594, -13.908], [-0.953, 2.88, -13.866], [-3.624, 5.434, -13.724], [-6.001, 7.16, -10.162], [-10.01, 7.159, -10.162], [-2.004, 1.497, -10.143], [-1.996, 7.157, -10.139], [-4.003, 6.044, -9.524], [-8.004, 6.052, -9.524], [-0.004, 0.385, -9.523], [0.002, 6.043, -9.512], [-6.002, 8.463, -8.061], [-10.005, 8.463, -8.06], [-2.002, 2.802, -8.054], [-2.0, 8.467, -8.053], [-8.005, 4.231, -8.004], [-4.001, 4.228, -8.001], [0.001, 4.223, -7.998], [-8.004, 9.886, -8.003], [-6.004, 7.075, -6.004], [-2.001, 7.075, -6.004], [-10.006, 7.075, -6.004], [-2.001, 1.415, -6.004], [-8.005, 5.66, -6.004], [-4.002, 5.66, -6.004], [0.0, 0.0, -6.004], [0.0, 5.66, -6.004], [-8.005, 4.245, -4.002], [-4.002, 4.245, -4.002], [-8.005, 9.905, -4.002], [0.0, 4.245, -4.002], [-6.004, 8.49, -4.002], [-6.004, 2.83, -4.002], [2.001, 2.83, -4.002], [-2.001, 2.83, -4.002], [-6.004, 7.075, -2.001], [-2.001, 7.075, -2.001], [-10.006, 7.075, -2.001], [-2.001, 1.415, -2.001], [-8.005, 5.66, -2.001], [-4.002, 5.66, -2.001], [0.0, 0.0, -2.001], [0.0, 5.66, -2.001], [-8.005, 4.245, 0.0], [-4.002, 4.245, 0.0], [-8.005, 9.905, 0.0], [0.0, 4.245, 0.0], [-6.004, 8.49, 0.0], [-6.004, 2.83, 0.0], [2.001, 2.83, 0.0], [-2.001, 2.83, 0.0], [-6.004, 7.075, 2.001], [-2.001, 7.075, 2.001], [-10.006, 7.075, 2.001], [-2.001, 1.415, 2.001], [-8.005, 5.66, 2.001], [-4.002, 5.66, 2.001], [0.0, 0.0, 2.001], [0.0, 5.66, 2.001], [-8.005, 4.245, 4.002], [-4.002, 4.245, 4.002], [-8.005, 9.905, 4.002], [0.0, 4.245, 4.002], [-6.004, 8.49, 4.002], [-6.004, 2.83, 4.002], [2.001, 2.83, 4.002], [-2.001, 2.83, 4.002], [-6.004, 7.075, 6.004], [-2.001, 7.075, 6.004], [-10.006, 7.075, 6.004], [-2.001, 1.415, 6.004], [-8.005, 5.66, 6.004], [-4.002, 5.66, 6.004], [0.0, 0.0, 6.004], [0.0, 5.66, 6.004], [0.021, 4.182, 7.976], [-4.029, 4.222, 7.986], [-8.011, 4.222, 8.01], [-8.003, 9.938, 8.056], [-2.016, 8.466, 7.976], [-6.037, 8.516, 8.027], [-2.007, 2.803, 8.016], [-9.962, 8.494, 8.032], [0.055, 5.926, 9.554], [-3.999, 5.936, 9.608], [-8.005, 5.71, 9.887], [3.942, 5.814, 9.953], [-1.969, 7.069, 9.948], [-2.029, 1.536, 10.074], [-9.968, 7.103, 10.115], [-6.056, 7.137, 10.129], [-7.954, 4.766, 12.266], [-8.268, 10.564, 12.29], [-4.325, 3.484, 12.448], [0.102, 3.937, 12.453], [-9.424, 7.533, 12.609], [-6.78, 7.731, 12.62], [-3.629, 7.07, 12.988], [-6.306, 3.96, 14.403], [2.014, 5.433, 14.421], [-7.89, 8.848, 14.405], [-5.111, 9.181, 14.46], [-8.437, 6.252, 14.462], [-1.372, 2.405, 14.541], [-11.143, 5.918, 14.522], [1.368, 2.781, 14.588], [-0.027, 7.617, 14.66], [-3.431, 4.725, 14.678], [-5.748, 6.612, 14.652], [-0.778, 5.101, 14.712], [-2.508, 7.166, 15.032], [-8.906, 9.995, 16.671], [-0.306, 1.266, 16.692], [-6.156, 10.388, 16.671], [-7.424, 5.114, 16.708], [-5.221, 2.997, 16.752], [-6.796, 7.757, 16.725], [-2.415, 3.472, 16.789], [0.35, 3.911, 16.753], [-4.007, 8.226, 16.748], [0.992, 6.52, 16.792], [-4.616, 5.615, 16.78], [-9.508, 7.363, 16.763], [-1.785, 6.074, 16.935], [-7.835, 8.89, 19.001], [-11.224, 5.822, 18.987], [2.039, 5.401, 19.01], [1.415, 2.781, 19.001], [-1.337, 2.36, 19.026], [-0.104, 7.598, 19.038], [-2.919, 7.138, 19.028], [-0.721, 4.962, 19.059], [-3.535, 4.521, 19.032], [-6.305, 4.09, 18.993], [-5.081, 9.3, 18.967], [-5.706, 6.697, 18.992], [-8.472, 6.248, 18.977], [-8.921, 9.966, 21.262], [-0.284, 1.258, 21.265], [0.961, 6.484, 21.274], [0.353, 3.87, 21.295], [-2.424, 3.444, 21.258], [-5.22, 2.997, 21.244], [-3.997, 8.236, 21.236], [-1.824, 6.056, 21.243], [-4.617, 5.608, 21.25], [-7.38, 5.179, 21.216], [-6.156, 10.406, 21.248], [-6.779, 7.789, 21.221], [-9.539, 7.35, 21.251]]}, "structure_relaxed_in_r2scan": {"lattice_angstrom": [[4.002, 5.66, 0.0], [-12.007, 5.66, 0.0], [4.915, -0.602, 41.858]], "species": ["Mo", "Mo", "Mo", "Mo", "Mo", "Mo", "Mo", "Mo", "Mo", "Mo", "Mo", "Mo", "Mo", "Mo", "Mo", "Mo", "Mo", "Mo", "Mo", "Mo", "Mo", "Mo", "Mo", "Mo", "Mo", "Mo", "Be", "Be", "Te", "Te", "Te", "Te", "Te", "Te", "Te", "Te", "Te", "Te", "Be", "Be", "Be", "Be", "Be", "Be", "Be", "Be", "Te", "Te", "Te", "Te", "Te", "Te", "Te", "Te", "Be", "Be", "Be", "Be", "Te", "Te", "Te", "Te", "Be", "Be", "Be", "Be", "Te", "Te", "Te", "Te", "Be", "Be", "Be", "Be", "Te", "Te", "Te", "Te", "Be", "Be", "Be", "Be", "Te", "Te", "Te", "Te", "Be", "Be", "Be", "Be", "Te", "Te", "Te", "Te", "Be", "Be", "Be", "Be", "Te", "Te", "Te", "Te", "Be", "Be", "Be", "Be", "Te", "Te", "Te", "Te", "Be", "Be", "Be", "Be", "Be", "Be", "Be", "Be", "Te", "Te", "Te", "Te", "Te", "Te", "Te", "Te", "Be", "Be", "Te", "Mo", "Mo", "Mo", "Mo", "Mo", "Mo", "Mo", "Mo", "Mo", "Mo", "Mo", "Mo", "Be", "Mo", "Mo", "Mo", "Mo", "Mo", "Mo", "Mo", "Mo", "Mo", "Mo", "Mo", "Mo", "Mo", "Mo", "Mo", "Mo", "Mo", "Mo", "Mo", "Mo", "Mo", "Mo", "Mo", "Mo", "Mo", "Mo", "Mo", "Mo", "Mo", "Mo", "Mo", "Mo", "Mo", "Mo", "Mo", "Mo", "Mo", "Mo", "Mo"], "cartesian_positions_angstrom": [[2.054, 4.265, -18.463], [-8.442, 5.162, -18.418], [-5.034, 8.19, -18.422], [-5.634, 5.58, -18.381], [-1.367, 1.246, -18.408], [-0.13, 6.435, -18.377], [-10.583, 7.327, -18.394], [-2.297, 8.613, -18.373], [-7.832, 7.769, -18.381], [-0.774, 3.847, -18.374], [-7.214, 10.375, -18.372], [-3.5, 3.406, -18.3], [-2.892, 6.023, -18.25], [1.026, 5.337, -16.302], [-6.728, 6.74, -16.275], [0.364, 2.811, -16.292], [-7.379, 4.06, -16.282], [-6.066, 9.306, -16.241], [3.715, 5.771, -16.233], [-4.611, 4.42, -16.153], [-1.166, 7.544, -16.108], [-9.516, 6.19, -16.169], [-2.462, 2.225, -16.099], [-8.903, 8.808, -16.099], [-3.967, 7.078, -16.042], [-1.787, 4.868, -15.847], [-6.006, 5.496, -14.408], [-10.728, 7.354, -14.418], [0.16, 6.375, -14.005], [-2.522, 8.723, -13.946], [-8.01, 7.125, -13.884], [-7.004, 10.592, -13.928], [-0.894, 2.873, -13.873], [-3.645, 5.459, -13.731], [-5.997, 7.16, -10.148], [-10.01, 7.161, -10.142], [-2.006, 1.49, -10.125], [-1.996, 7.152, -10.119], [-4.002, 6.024, -9.535], [-8.003, 6.036, -9.538], [-0.001, 0.369, -9.529], [-0.0, 6.023, -9.517], [-6.0, 8.461, -8.054], [-10.006, 8.461, -8.05], [-2.003, 2.799, -8.046], [-2.001, 8.463, -8.044], [-8.003, 4.224, -7.998], [-4.003, 4.22, -7.993], [-0.0, 4.213, -7.989], [-8.002, 9.878, -7.995], [-6.004, 7.075, -6.004], [-2.001, 7.075, -6.004], [-10.006, 7.075, -6.004], [-2.001, 1.415, -6.004], [-8.005, 5.66, -6.004], [-4.002, 5.66, -6.004], [0.0, 0.0, -6.004], [0.0, 5.66, -6.004], [-8.005, 4.245, -4.002], [-4.002, 4.245, -4.002], [-8.005, 9.905, -4.002], [0.0, 4.245, -4.002], [-6.004, 8.49, -4.002], [-6.004, 2.83, -4.002], [2.001, 2.83, -4.002], [-2.001, 2.83, -4.002], [-6.004, 7.075, -2.001], [-2.001, 7.075, -2.001], [-10.006, 7.075, -2.001], [-2.001, 1.415, -2.001], [-8.005, 5.66, -2.001], [-4.002, 5.66, -2.001], [0.0, 0.0, -2.001], [0.0, 5.66, -2.001], [-8.005, 4.245, 0.0], [-4.002, 4.245, 0.0], [-8.005, 9.905, 0.0], [0.0, 4.245, 0.0], [-6.004, 8.49, 0.0], [-6.004, 2.83, 0.0], [2.001, 2.83, 0.0], [-2.001, 2.83, 0.0], [-6.004, 7.075, 2.001], [-2.001, 7.075, 2.001], [-10.006, 7.075, 2.001], [-2.001, 1.415, 2.001], [-8.005, 5.66, 2.001], [-4.002, 5.66, 2.001], [0.0, 0.0, 2.001], [0.0, 5.66, 2.001], [-8.005, 4.245, 4.002], [-4.002, 4.245, 4.002], [-8.005, 9.905, 4.002], [0.0, 4.245, 4.002], [-6.004, 8.49, 4.002], [-6.004, 2.83, 4.002], [2.001, 2.83, 4.002], [-2.001, 2.83, 4.002], [-6.004, 7.075, 6.004], [-2.001, 7.075, 6.004], [-10.006, 7.075, 6.004], [-2.001, 1.415, 6.004], [-8.005, 5.66, 6.004], [-4.002, 5.66, 6.004], [0.0, 0.0, 6.004], [0.0, 5.66, 6.004], [0.017, 4.182, 7.964], [-4.029, 4.215, 7.973], [-8.012, 4.23, 8.006], [-7.998, 9.944, 8.042], [-2.019, 8.473, 7.974], [-6.033, 8.517, 8.025], [-2.005, 2.799, 8.023], [-9.962, 8.495, 8.045], [0.046, 5.91, 9.571], [-4.026, 5.926, 9.61], [-8.006, 5.728, 9.892], [3.969, 5.829, 9.947], [-1.983, 7.065, 9.924], [-2.028, 1.523, 10.063], [-9.961, 7.127, 10.122], [-6.063, 7.153, 10.108], [-7.95, 4.78, 12.26], [-8.232, 10.521, 12.283], [-4.369, 3.456, 12.442], [0.11, 3.95, 12.424], [-9.495, 7.548, 12.655], [-6.844, 7.66, 12.647], [-3.674, 7.026, 12.963], [-6.333, 4.012, 14.443], [2.074, 5.448, 14.443], [-7.865, 8.847, 14.458], [-5.097, 9.197, 14.495], [-8.462, 6.244, 14.487], [-1.386, 2.389, 14.553], [-11.141, 5.914, 14.531], [1.353, 2.807, 14.599], [-0.027, 7.608, 14.649], [-3.408, 4.713, 14.647], [-5.723, 6.607, 14.633], [-0.775, 5.079, 14.678], [-2.54, 7.167, 15.01], [-8.913, 9.986, 16.698], [-0.292, 1.272, 16.708], [-6.148, 10.395, 16.701], [-7.41, 5.135, 16.735], [-5.21, 3.011, 16.753], [-6.786, 7.767, 16.742], [-2.416, 3.463, 16.788], [0.339, 3.901, 16.786], [-3.998, 8.237, 16.746], [0.97, 6.503, 16.806], [-4.597, 5.615, 16.771], [-9.504, 7.366, 16.775], [-1.784, 6.075, 16.923], [-7.831, 8.893, 18.987], [-11.22, 5.827, 18.981], [2.034, 5.405, 19.001], [1.413, 2.787, 18.998], [-1.34, 2.362, 19.024], [-0.1, 7.6, 19.034], [-2.909, 7.151, 19.024], [-0.73, 4.965, 19.048], [-3.531, 4.525, 19.023], [-6.296, 4.099, 18.995], [-5.071, 9.313, 18.97], [-5.687, 6.714, 18.983], [-8.46, 6.266, 18.975], [-8.913, 9.977, 21.247], [-0.286, 1.271, 21.247], [0.963, 6.489, 21.254], [0.352, 3.883, 21.283], [-2.429, 3.458, 21.242], [-5.213, 3.006, 21.237], [-3.985, 8.248, 21.227], [-1.816, 6.069, 21.233], [-4.609, 5.624, 21.242], [-7.367, 5.198, 21.202], [-6.151, 10.418, 21.224], [-6.762, 7.811, 21.199], [-9.528, 7.363, 21.239]]}}, {"contact_face": "(110)", "contact_strains_percent": [3.7, 3.7], "area_angstrom2": 45.3, "formula": "Be24Mo42Te26", "electron_barrier_eV": 1.72, "hole_barrier_eV": 0.69, "interface_energy_J_per_m2": 1.77, "k_mesh": [6, 4, 1], "largest_force_eV_per_angstrom": 0.017, "relaxation_settled": true, "thickest_mixed_layer_angstrom": 0.0, "contact_atoms": 42, "contact_atoms_over_3.6_angstrom_from_the_semiconductors": 32, "structure_from_the_learned_potential": {"lattice_angstrom": [[0.0, 5.66, 0.0], [-8.005, 0.0, 0.0], [2.644, 0.946, 41.414]], "species": ["Mo", "Mo", "Mo", "Mo", "Mo", "Mo", "Mo", "Mo", "Mo", "Mo", "Mo", "Mo", "Be", "Te", "Te", "Te", "Te", "Be", "Be", "Be", "Be", "Te", "Te", "Te", "Te", "Be", "Be", "Te", "Te", "Be", "Be", "Te", "Te", "Be", "Be", "Te", "Te", "Be", "Be", "Te", "Te", "Be", "Be", "Te", "Te", "Be", "Be", "Te", "Te", "Be", "Be", "Te", "Te", "Be", "Be", "Be", "Be", "Te", "Te", "Te", "Te", "Be", "Mo", "Mo", "Mo", "Mo", "Mo", "Mo", "Mo", "Mo", "Mo", "Mo", "Mo", "Mo", "Mo", "Mo", "Mo", "Mo", "Mo", "Mo", "Mo", "Mo", "Mo", "Mo", "Mo", "Mo", "Mo", "Mo", "Mo", "Mo", "Mo", "Mo"], "cartesian_positions_angstrom": [[-2.071, 1.762, -16.401], [-7.424, 5.514, -16.331], [-4.719, 3.667, -16.33], [-2.07, 4.592, -16.345], [-7.369, 2.69, -16.306], [-4.756, 0.824, -16.303], [-6.055, 1.732, -14.29], [-0.785, 3.492, -14.258], [-3.341, 5.674, -14.24], [-0.737, 0.815, -14.221], [-3.394, 2.698, -14.215], [-6.036, 4.6, -14.123], [-2.022, 1.89, -12.419], [-7.933, 4.872, -12.139], [-4.184, 4.243, -12.075], [-5.985, 1.516, -10.093], [-2.02, 1.388, -9.994], [-4.082, 5.719, -9.898], [-7.927, 5.802, -9.834], [-5.989, 2.785, -8.03], [-2.01, 2.864, -8.002], [-7.986, 4.225, -8.003], [-4.017, 4.237, -7.987], [-6.004, 1.415, -6.004], [-2.001, 1.415, -6.004], [-4.002, 0.0, -6.004], [0.0, 0.0, -6.004], [-4.002, 4.245, -4.002], [0.0, 4.245, -4.002], [-2.001, 2.83, -4.002], [-6.004, 2.83, -4.002], [-2.001, 1.415, -2.001], [-6.004, 1.415, -2.001], [0.0, 0.0, -2.001], [-4.002, 0.0, -2.001], [0.0, 4.245, 0.0], [-4.002, 4.245, 0.0], [-6.004, 2.83, 0.0], [-2.001, 2.83, 0.0], [-6.004, 1.415, 2.001], [-2.001, 1.415, 2.001], [-4.002, 0.0, 2.001], [0.0, 0.0, 2.001], [-4.002, 4.245, 4.002], [0.0, 4.245, 4.002], [-2.001, 2.83, 4.002], [-6.004, 2.83, 4.002], [-2.001, 1.415, 6.004], [-6.004, 1.415, 6.004], [0.0, 0.0, 6.004], [-4.002, 0.0, 6.004], [-4.018, 4.238, 7.988], [-7.991, 4.229, 8.007], [-2.013, 2.863, 8.002], [-5.993, 2.787, 8.03], [-7.934, 5.804, 9.837], [-4.088, 5.719, 9.897], [-2.026, 1.392, 9.998], [-5.99, 1.518, 10.094], [-4.198, 4.245, 12.073], [-7.943, 4.872, 12.138], [-2.034, 1.908, 12.411], [-6.049, 4.593, 14.126], [-3.403, 2.702, 14.216], [-0.751, 0.819, 14.22], [-3.356, 5.675, 14.242], [-0.801, 3.499, 14.26], [-6.073, 1.751, 14.29], [-4.771, 0.83, 16.3], [-7.384, 2.694, 16.307], [-2.084, 4.596, 16.344], [-4.731, 3.67, 16.331], [-7.437, 5.518, 16.328], [-2.083, 1.766, 16.401], [-0.739, 0.822, 18.518], [-0.745, 3.654, 18.545], [-3.423, 2.7, 18.516], [-6.085, 1.76, 18.542], [-3.415, 5.53, 18.544], [-6.083, 4.594, 18.513], [-2.085, 1.761, 20.715], [-2.087, 4.592, 20.69], [-4.755, 3.65, 20.716], [-7.42, 2.706, 20.697], [-4.751, 0.817, 20.698], [-7.419, 5.535, 20.724], [-3.42, 2.706, 22.871], [-3.422, 5.536, 22.9], [-6.087, 4.594, 22.87], [-0.761, 3.642, 22.896], [-6.08, 1.765, 22.896], [-0.752, 0.811, 22.868]]}, "structure_relaxed_in_r2scan": {"lattice_angstrom": [[0.0, 5.66, 0.0], [-8.005, 0.0, 0.0], [2.653, 0.953, 41.324]], "species": ["Mo", "Mo", "Mo", "Mo", "Mo", "Mo", "Mo", "Mo", "Mo", "Mo", "Mo", "Mo", "Be", "Te", "Te", "Te", "Te", "Be", "Be", "Be", "Be", "Te", "Te", "Te", "Te", "Be", "Be", "Te", "Te", "Be", "Be", "Te", "Te", "Be", "Be", "Te", "Te", "Be", "Be", "Te", "Te", "Be", "Be", "Te", "Te", "Be", "Be", "Te", "Te", "Be", "Be", "Te", "Te", "Be", "Be", "Be", "Be", "Te", "Te", "Te", "Te", "Be", "Mo", "Mo", "Mo", "Mo", "Mo", "Mo", "Mo", "Mo", "Mo", "Mo", "Mo", "Mo", "Mo", "Mo", "Mo", "Mo", "Mo", "Mo", "Mo", "Mo", "Mo", "Mo", "Mo", "Mo", "Mo", "Mo", "Mo", "Mo", "Mo", "Mo"], "cartesian_positions_angstrom": [[-2.059, 1.76, -16.413], [-7.393, 5.519, -16.356], [-4.71, 3.649, -16.351], [-2.056, 4.594, -16.341], [-7.368, 2.69, -16.29], [-4.734, 0.811, -16.283], [-6.055, 1.743, -14.21], [-0.757, 3.482, -14.255], [-3.33, 5.674, -14.234], [-0.737, 0.808, -14.233], [-3.391, 2.702, -14.233], [-6.041, 4.59, -14.18], [-1.993, 1.884, -12.42], [-7.887, 4.931, -12.161], [-4.228, 4.185, -12.096], [-5.991, 1.528, -10.064], [-2.029, 1.401, -10.018], [-4.086, 5.736, -9.879], [-7.942, 5.815, -9.821], [-5.991, 2.804, -8.011], [-2.013, 2.856, -8.01], [-7.996, 4.23, -8.006], [-4.013, 4.242, -7.99], [-6.004, 1.415, -6.004], [-2.001, 1.415, -6.004], [-4.002, 0.0, -6.004], [0.0, 0.0, -6.004], [-4.002, 4.245, -4.002], [0.0, 4.245, -4.002], [-2.001, 2.83, -4.002], [-6.004, 2.83, -4.002], [-2.001, 1.415, -2.001], [-6.004, 1.415, -2.001], [0.0, 0.0, -2.001], [-4.002, 0.0, -2.001], [0.0, 4.245, 0.0], [-4.002, 4.245, 0.0], [-6.004, 2.83, 0.0], [-2.001, 2.83, 0.0], [-6.004, 1.415, 2.001], [-2.001, 1.415, 2.001], [-4.002, 0.0, 2.001], [0.0, 0.0, 2.001], [-4.002, 4.245, 4.002], [0.0, 4.245, 4.002], [-2.001, 2.83, 4.002], [-6.004, 2.83, 4.002], [-2.001, 1.415, 6.004], [-6.004, 1.415, 6.004], [0.0, 0.0, 6.004], [-4.002, 0.0, 6.004], [-4.018, 4.241, 7.99], [-8.0, 4.229, 8.006], [-2.017, 2.856, 8.01], [-5.995, 2.803, 8.012], [-7.949, 5.816, 9.822], [-4.094, 5.738, 9.877], [-2.037, 1.401, 10.019], [-5.998, 1.529, 10.066], [-4.245, 4.186, 12.099], [-7.901, 4.938, 12.167], [-2.016, 1.882, 12.423], [-6.048, 4.598, 14.185], [-3.401, 2.708, 14.237], [-0.746, 0.816, 14.241], [-3.349, 5.679, 14.239], [-0.774, 3.485, 14.257], [-6.069, 1.744, 14.215], [-4.745, 0.822, 16.29], [-7.38, 2.702, 16.292], [-2.072, 4.595, 16.347], [-4.726, 3.656, 16.359], [-7.41, 5.525, 16.359], [-2.07, 1.767, 16.418], [-0.719, 0.836, 18.501], [-0.732, 3.654, 18.525], [-3.408, 2.691, 18.502], [-6.07, 1.758, 18.528], [-3.396, 5.534, 18.526], [-6.068, 4.59, 18.497], [-2.071, 1.766, 20.676], [-2.07, 4.596, 20.648], [-4.738, 3.651, 20.674], [-7.399, 2.702, 20.655], [-4.733, 0.821, 20.656], [-7.4, 5.534, 20.68], [-3.398, 2.709, 22.803], [-3.401, 5.538, 22.835], [-6.07, 4.595, 22.804], [-0.743, 3.633, 22.829], [-6.06, 1.777, 22.826], [-0.73, 0.816, 22.806]]}}], "notes_on_the_results": {"notes": ["in cells 2, 3 and 4 the two interfaces together are rich in the semiconductor's anions, as the search could choose among a face's endings and add atoms; a real contact with fewer to draw on could have another barrier", "the search could add or remove atoms at the chemical potentials given, as if from a reservoir, and the interface energy includes what that gained; had the two crystals been their only source, with pure elements left over, the same cells would give 1.88 J/m², or less if those elements reacted in turn"]}, "run_times": ["structure search with the learned potential PET-MAD, 5 runs (92 to 188 atoms): 441 to 1,195 s each on 16 vCPUs (AMD EPYC, Intel Xeon).", "r²SCAN relaxation in our DFT code, 4 runs (92 to 181 atoms): 138 to 723 s each on 16 vCPUs (AMD EPYC, Intel Xeon).", "r²SCAN single point in our DFT code (179 atoms): 706 s on 60 vCPUs (AMD EPYC).", "r²SCAN single point in our DFT code, 2 runs (92 to 170 atoms): 166 to 191 s each on 16 vCPUs (AMD EPYC).", "r²SCAN single point in our DFT code (181 atoms): 150 s on 60 vCPUs (AMD EPYC)."]}